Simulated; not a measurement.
{"formula": "Rb2GdF6", "space_group": "P-62m", "property": "Bader charges", "method": {"name": "r²SCAN, with Bader's analysis of the density", "program": "our DFT code", "known_error": "In our tests on over 100 crystals, our DFT code's and VASP's mean charges of an element differed by 0.01 e in the median, and by about 0.3 e at most, in perchlorates, where our DFT code's match a calculation with all the electrons."}, "notes": ["A Bader charge is not an oxidation state: in a salt it's usually smaller, and in an alloy it also counts how the atoms share the space.", "Our own script averages the atoms' charges, and gives any maximum of the density on a bond between two like atoms of a non-metal or metalloid to those atoms.", "Electrons between the atoms, as in an electride, count as an atom's unless the density has a maximum there.", "The remaining notes are on the crystal's structure and ground state.", "Without a U, r²SCAN can turn an insulating oxide or halide with moments into a metal.", "r²SCAN can choose the wrong magnetic order in a metal."], "caution": "The crystal's structure or ground state is in some doubt; see the notes after the results.", "structure": {"cell": {"a": 6.893, "c": 3.67}, "sites": [["Rb", "2c", "1/3", "2/3", 0], ["Gd", "1b", 0, 0, 0.5], ["F", "3f", 0.2205, 0, 0], ["F", "3g", 0.6663, 0, 0.5]], "relaxed_in": "r²SCAN", "starting_structure": "a calculated one from the Alexandria database"}, "values": {"mean_charges_e": {"Rb": 0.91, "Gd": 2.35, "F": -0.7}, "mean_basin_volumes_Å3": {"Rb": 24.0, "Gd": 13.5, "F": 14.9}}, "ground_state": {"method": "r²SCAN", "program": "our DFT code", "energy_above_hull_meV_per_atom": 55, "magnetic_order": "ferromagnetic", "kind_of_order_is_decided_in_this_method": false}, "notes_on_the_results": {"notes": ["The remaining notes are on the crystal's structure and ground state.", "Another structure of this formula, one built by analogy with a form of Rb₂TbF₆, in space group C2/c, lies 12 meV per atom below the crystal.", "The magnetic order is undecided, since the lowest states are too close to rank with confidence."]}, "run_times": {"this_property": ["Our DFT code, r²SCAN single point with Bader charges (9 atoms, 1,024 k-points, spin-polarised): 54 s on 16 vCPUs (Intel Xeon)."]}}